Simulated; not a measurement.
{"formula": "Na2CdGe2Se6", "space_group": "Cc", "property": "relaxed structure and ground state", "method": {"name": "MS2", "program": "VASP 6.6.1", "in_general": "The crystal is relaxed with density functional theory in VASP, a plane-wave PAW code, using MS2, a meta-GGA functional, with spin. DFT starts from a learned potential's guess (PET-MAD or PET-OMat) where that lies near the starting structure, and from the starting structure too where the guess goes far. A few collinear magnetic orders are tried wherever a moment survives, and the relaxation keeps the starting symmetry unless such an order lowers it. All this is at 0 K, for perfectly ordered crystals, without zero-point energy, spin–orbit coupling, a Hubbard U or long-range dispersion forces. VASP gives the energies, forces and stresses, and our own optimiser moves the atoms and the cell, with the stress corrected for the finite cutoff. In our tests, runs on one structure settled in states up to 0.17 eV per atom apart, and volumes were up to 8% too small."}, "structure": {"cell": {"a": 7.641, "b": 13.246, "c": 12.136, "beta": 98.31}, "sites": [["Na", "4a", 0, 0.0081, 0], ["Na", "4a", 0.1032, 0.2977, 0.6314], ["Cd", "4a", 0.1644, 0.2501, 0.2866], ["Ge", "4a", 0.0396, 0.36, 0.0082], ["Ge", "4a", 0.359, 0.0228, 0.7605], ["Se", "4a", 0.0913, 0.0563, 0.2722], ["Se", "4a", 0.1206, 0.4322, 0.8422], ["Se", "4a", 0.3045, 0.3449, 0.1281], ["Se", "4a", 0.3436, 0.189, 0.8134], ["Se", "4a", 0.3651, 0.2844, 0.48], ["Se", "4a", 0.3876, 0.004, 0.0683]], "relaxed_in": "MS2", "starting_structure": "a measured one from the Crystallography Open Database", "before_relaxation": {"space_group": "Cc", "cell": {"a": 7.589, "b": 13.182, "c": 12.069, "beta": 98.83}, "sites": [["Na", "4a", 0, 0.0066, 0], ["Na", "4a", 0.1046, 0.2986, 0.6273], ["Cd", "4a", 0.1699, 0.2499, 0.2908], ["Ge", "4a", 0.0473, 0.3611, 0.0121], ["Ge", "4a", 0.3636, 0.0231, 0.764], ["Se", "4a", 0.0953, 0.0565, 0.2735], ["Se", "4a", 0.1267, 0.4323, 0.845], ["Se", "4a", 0.3107, 0.345, 0.1345], ["Se", "4a", 0.35, 0.1882, 0.82], ["Se", "4a", 0.3757, 0.2842, 0.4832], ["Se", "4a", 0.3901, 0.0022, 0.0713]]}}, "values": {"volume_Å3_per_atom": 27.62, "density_g_per_cm3": 4.25, "formation_energy_eV_per_atom": -0.648, "band_gap_eV": 1.95, "least_direct_gap_eV": 1.95, "magnetic_order": "none"}, "measured": ["Measured at an unlisted temperature: a = 7.589 Å, b = 13.182 Å, c = 12.069 Å and β = 98.83° (Li et al., Dalton Transactions, 2017; COD 7041836). The relaxed volume is 1.9% larger. In the measured cell, the relaxed fractional coordinates put every atom within 0.09 Å of its measured place."], "notes_on_the_results": {"notes": ["Relaxed Na₂CdGe₂Se₆: space group Cc, 22 atoms in the primitive cell, 27.62 Å³ per atom, 4.25 g/cm³", "Neighbours: Na1 has 6 Se at 2.93 to 3.39 Å. Na2 has 5 Se at 2.91 to 3.14 Å. Cd has 4 Se (1 at 2.63, 1 at 2.64 and 2 at 2.65 Å) [CdSe₄ tetrahedron, angles 97 to 121°]. Ge1 and Ge2 have 4 Se at 2.30 to 2.42 Å [GeSe₄ tetrahedron, angles 98 to 117°]. Se1 and Se3 have 1 Ge at 2.32 Å, 1 Cd at 2.63 to 2.65 Å and 2 Na at 2.96 to 3.34 Å. Se2 and Se6 have 2 Ge at 2.39 to 2.42 Å (104 to 107° apart) and 2 Na at 2.96 to 3.39 Å. Se4 has 1 Ge at 2.30 Å, 1 Cd at 2.64 Å (Ge–Se–Cd 100°) and 1 Na at 3.02 Å. Se5 has 1 Ge at 2.33 Å, 1 Cd at 2.65 Å and 2 Na at 2.91 and 2.93 Å. The shortest Cd–Ge distance is 3.68 Å, Ge–Ge 3.79 Å and Na–Ge 3.90 Å.", "Formation energy: −0.648 eV per atom, from bcc Na (space group Im-3m), hcp Cd (space group P6_3/mmc), Ge (space group Fd-3m) and trigonal Se (space group P3_121).", "Magnetism: no moments survive from a start with parallel spins.", "Band gap (MS2): 1.95 eV, direct, at Γ."]}, "run_times": {"this_calculation": ["The learned potential PET-MAD, first guess at the structure, which DFT may not use (22 atoms): 14 s on 4 vCPUs (AMD EPYC).", "VASP, MS2 single point, 2 runs (22 atoms): 6.1 min (12 k-points, spin-polarised, light settings) and 6.8 min (40 k-points) on 16 vCPUs (AMD EPYC).", "The learned potential PET-OMat, finite-difference Hessian to precondition DFT's relaxation (22 atoms): 12 s on 4 vCPUs (AMD EPYC).", "VASP, MS2 relaxation (22 atoms, 12 k-points, 3 steps): 21 min on 16 vCPUs (AMD EPYC).", "VASP, MS2 single point with band energies (22 atoms, 18 k-points, bands at 50 k-points): 25 min on 16 vCPUs (AMD EPYC).", "Together these used 16 vCPU-hours."]}}